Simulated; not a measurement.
{"formula": "C8H12CdN6O4S2", "space_group": "P2_1/c", "property": "relaxed structure and formation energy", "method": {"name": "r²SCAN+rVV10", "program": "dft", "known_error": "On molecular and organic crystals with hydrogen in our tests, none with a Hubbard U, it put 14 formation energies 0.1 eV per atom below their measured enthalpies, and made volumes 5% too small, on average. Its competing phases and elements may have used any of our builds. Put on one zero, their energies agreed within 0.13 meV per atom in nine of ten, but about one magnetic run in fifty ended in another state."}, "notes": ["The hull is built from a list of measured and predicted phases of these elements, in the same method. Most of those were relaxed by a learned potential and then loosely by DFT, which in a few left the potential's cell as it was.", "The formation energy leaves out zero-point energy, which matters with so much hydrogen, and in our tests those of compounds rich in N–H bonds lay 0.06 to 0.19 eV per atom below their measured enthalpies.", "An organic compound can lie far above the hull and still keep, since its bonds change only over high barriers.", "The groups are judged by their atoms' distances, and leave out bonds to metals.", "A label such as C1 counts that element's sites, in the structure's order.", "The formation energy is relative to hcp Cd, graphite, O₂ molecules, N₂ molecules, H₂ molecules and orthorhombic S₈.", "Our list of phases has no other structure of this formula, so none was compared.", "The gap in r²SCAN+rVV10 is typically 20 to 30% too narrow, by our tests."], "structure": {"cell": {"a": 8.294, "b": 6.966, "c": 13.965, "beta": 109.06}, "sites": [["Cd", "2a", 0, 0, 0], ["C", "4e", 0.3649, 0.21, 0.9895], ["C", "4e", 0.374, 0.6663, 0.9002], ["C", "4e", 0.3889, 0.7369, 0.5721], ["C", "4e", 0.465, 0.7424, 0.9951], ["O", "4e", 0.0621, 0.0945, 0.1709], ["O", "4e", 0.1708, 0.0531, 0.7433], ["N", "4e", 0.223, 0.1724, 0.9763], ["N", "4e", 0.3077, 0.6047, 0.8197], ["N", "4e", 0.4773, 0.6617, 0.6608], ["H", "4e", 0.0889, 0.2309, 0.1897], ["H", "4e", 0.0997, -0.0079, 0.7786], ["H", "4e", 0.155, 0.022, 0.2192], ["H", "4e", 0.1727, 0.537, 0.1898], ["H", "4e", 0.4195, 0.6491, 0.7143], ["H", "4e", 0.3971, 0.1219, 0.8199], ["S", "4e", 0.1823, 0.6844, 0.0488]], "relaxed_in": "r²SCAN+rVV10", "before_relaxation": {"source": "a measured one from the Crystallography Open Database", "space_group": "P2_1/c", "cell": {"a": 8.283, "b": 7.188, "c": 14.168, "beta": 108.15}, "sites": [["Cd", "2a", 0, 0, 0], ["C", "4e", 0.3671, 0.2099, 0.9913], ["C", "4e", 0.3724, 0.6662, 0.8993], ["C", "4e", 0.3835, 0.7369, 0.5674], ["C", "4e", 0.4615, 0.7406, 0.9932], ["O", "4e", 0.0653, 0.0887, 0.1691], ["O", "4e", 0.1753, 0.0589, 0.7393], ["N", "4e", 0.23, 0.1694, 0.9796], ["N", "4e", 0.309, 0.6054, 0.8219], ["N", "4e", 0.4692, 0.6666, 0.6548], ["H", "4e", 0.089, 0.2027, 0.1816], ["H", "4e", 0.1061, 0.0117, 0.7665], ["H", "4e", 0.143, 0.0214, 0.2079], ["H", "4e", 0.1805, 0.5076, 0.1907], ["H", "4e", 0.4178, 0.6498, 0.7008], ["H", "4e", 0.4279, 0.1348, 0.8301], ["S", "4e", 0.1749, 0.6931, 0.0451]]}}, "values": {"formation_energy_eV_per_atom": -0.322, "energy_above_hull_meV_per_atom": 216, "cohesive_energy_eV_per_atom": 4.48, "band_gap_eV": 3.25, "gap_is_direct": true, "least_direct_gap_eV": 3.25, "density_g_per_cm3": 1.88, "volume_Å3_per_atom": 11.55, "magnetic_order": "none", "covalent_groups_of_non_metals_per_formula_unit": {"C4H2N3S": 2, "H2O": 4}, "dimensions_of_bonding": 1, "is_polar": false, "nearest_neighbours_Å": {"O–H": 0.98, "N–H": 1.01, "C–N": 1.16, "C–C": 1.4, "C–S": 1.73, "Cd–N": 2.32}, "neighbours": {"Cd": "2 N at 2.32 Å, 2 O at 2.36 Å and 2 S at 2.63 Å [CdN₂O₂S₂ octahedron, angles 85 to 95°]", "C1 and C2": "1 N at 1.16 Å and 1 C at 1.40 Å (N–C–C 176 to 179°)", "C3": "1 N at 1.32 Å, 1 C at 1.42 Å (N–C–C 120°) and 1 S at 1.73 Å", "C4": "3 C (2 at 1.40 and 1 at 1.42 Å)", "O1": "2 H at 0.98 and 0.99 Å (105° apart) and 1 Cd at 2.36 Å", "O2": "2 H at 0.98 Å (106° apart)", "N1": "1 C at 1.16 Å and 1 Cd at 2.32 Å (C–N–Cd 155°)", "N2": "1 C at 1.16 Å", "N3": "2 H at 1.01 and 1.03 Å (118° apart) and 1 C at 1.32 Å", "H1": "1 O at 0.99 Å, facing 1 O at 1.72 Å (O–H···O 168°)", "H2": "1 O at 0.98 Å, facing 1 O at 1.81 Å (O–H···O 170°)", "H3": "1 O at 0.98 Å, facing 1 N at 1.79 Å (O–H···N 172°)", "H4": "1 O at 0.98 Å, facing 1 S at 2.24 Å (O–H···S 167°)", "H5": "1 N at 1.01 Å, facing 1 N at 2.00 Å (N–H···N 176°)", "H6": "1 N at 1.03 Å, facing 1 O at 1.89 Å (N–H···O 162°)", "S": "1 C at 1.73 Å and 1 Cd at 2.63 Å (C–S–Cd 104°)"}, "lowest_mixture_of_other_formulas": [{"formula": "NH4CH2O2N", "space_group": "Ibam", "share_of_atoms": 0.476, "formation_energy_eV_per_atom": -0.731, "structure_is_from": "the Materials Project"}, {"formula": "C", "share_of_atoms": 0.199}, {"formula": "(NH4)2SO4", "space_group": "Pna2_1", "share_of_atoms": 0.13, "formation_energy_eV_per_atom": -0.92, "structure_is_from": "the Materials Project"}, {"formula": "N2", "space_group": "P4_2/mnm", "share_of_atoms": 0.069, "formation_energy_eV_per_atom": -0.047, "structure_is_from": "the Materials Project"}, {"formula": "(NH4)2S5", "space_group": "P2_1/c", "share_of_atoms": 0.065, "formation_energy_eV_per_atom": -0.3, "structure_is_from": "the Materials Project"}, {"formula": "CdS", "space_group": "P6_3mc", "share_of_atoms": 0.061, "formation_energy_eV_per_atom": -0.786, "structure_is_from": "the Materials Project"}], "energy_above_that_mixture_meV_per_atom": 216}, "measured": ["Measured at 298 K: a = 8.283 Å, b = 7.188 Å, c = 14.168 Å and β = 108.15° (Zhang et al., Acta Crystallographica E, 2006; COD 2211118). The relaxed volume is 4.9% smaller. In the measured cell, the relaxed fractional coordinates put every atom but H within 0.10 Å of its measured place, and every H within 0.27 Å. A measured place of H is often rough, above all where it was found with X-rays, which hardly see H and put it too near the atom that it is bonded to. One C atom's nearest N in the measured crystal lies at 1.13 Å, and in the relaxed one those two lie 1.16 Å apart. Either the calculation or the measurement may be at fault, since published coordinates are often much less sure than the cell."], "notes_on_the_results": {"notes": ["DFT reaches this structure both by itself and after a learned potential has taken the relaxation's first steps. No distortion of lower symmetry was looked for, except any that an order of spins or orbitals brings, so the crystal may be unstable against one.", "The strongest bonds, judged by their lengths, form chains and separate H₂O groups, and the shortest contact between those is O–H at 1.72 Å. Between atoms other than H it is O–O at 2.70 Å.", "No moments survive from a start with parallel spins.", "The band gap is direct, at the zone-boundary point k = (0.5, 0, 0). Here k is in the reciprocal axes of the conventional cell."]}, "run_times": {"relaxation_and_ground_state": ["The learned potential PET-MAD, first guess at the structure, which DFT may not use (66 atoms): 20 s on 4 vCPUs (Intel Xeon).", "r²SCAN+rVV10 single point, 2 runs (66 atoms, 12 k-points, spin-polarised): 12 to 17 s each on 16 vCPUs (AMD EPYC).", "r²SCAN+rVV10 relaxation, 4 runs (66 atoms): from 16 s (12 k-points, 4 steps) to 34 s (12 k-points, 11 steps) on 16 vCPUs (AMD EPYC), summing to 99 s.", "r²SCAN+rVV10 single point with band energies, 2 runs (66 atoms, 12 k-points): 11 s (bands at 5 k-points) and 27 s (bands at 60 k-points) on 16 vCPUs (AMD EPYC).", "Together these used 46 vCPU-minutes."]}}